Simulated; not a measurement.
{"formula": "Ca3ScAl8", "space_group": "P3m1", "property": "electric field gradients and quadrupole couplings", "method": {"name": "r²SCAN", "program": "dft", "known_error": "In our tests on 74 crystals, 83 quadrupole couplings of various elements lay typically 10% from the measured ones, and within 25% four times in five, though small ones can be far off."}, "notes": ["The gradients are for atoms at rest. Vzz is the tensor's principal value of largest size. A coupling is the size of eQVzz/h, for the isotope's tabulated quadrupole moment Q (Stone, IAEA, INDC(NDS)-0833, 2021). A site's number counts its element's sites in the structure's order."], "caution": "Some of these results are doubtful; see the notes after them.", "values": {"sites": {"Ca1": {"Vzz_1e21_V_per_m2": 0.45, "asymmetry": 0.0, "isotope": "43Ca", "quadrupole_coupling_size_MHz": 0.444, "highest_NQR_line_MHz": 0.095}, "Ca2": {"Vzz_1e21_V_per_m2": -0.13, "asymmetry": 0.0, "isotope": "43Ca", "quadrupole_coupling_size_MHz": 0.131, "highest_NQR_line_MHz": 0.028}, "Ca3": {"Vzz_1e21_V_per_m2": -0.52, "asymmetry": 0.0, "isotope": "43Ca", "quadrupole_coupling_size_MHz": 0.518, "highest_NQR_line_MHz": 0.111}, "Sc": {"Vzz_1e21_V_per_m2": 0.27, "asymmetry": 0.0, "isotope": "45Sc", "quadrupole_coupling_size_MHz": 1.42, "highest_NQR_line_MHz": 0.304}, "Al1": {"Vzz_1e21_V_per_m2": 1.59, "asymmetry": 0.0, "Vzz_axis": "along c", "isotope": "27Al", "quadrupole_coupling_size_MHz": 5.65, "highest_NQR_line_MHz": 1.69}, "Al2": {"Vzz_1e21_V_per_m2": 0.9, "asymmetry": 0.0, "Vzz_axis": "along c", "isotope": "27Al", "quadrupole_coupling_size_MHz": 3.2, "highest_NQR_line_MHz": 0.96}, "Al3": {"Vzz_1e21_V_per_m2": -0.76, "asymmetry": 0.56, "Vzz_axis": "at right angles to c", "isotope": "27Al", "quadrupole_coupling_size_MHz": 2.7, "highest_NQR_line_MHz": 0.769}, "Al4": {"Vzz_1e21_V_per_m2": -0.54, "asymmetry": 0.87, "Vzz_axis": "at right angles to c", "isotope": "27Al", "quadrupole_coupling_size_MHz": 1.9, "highest_NQR_line_MHz": 0.513}}}, "structure": {"cell": {"a": 5.552, "c": 9.149}, "sites": [["Ca", "1a", 0, 0, 0], ["Ca", "1a", 0, 0, 0.3681], ["Ca", "1b", "1/3", "2/3", 0.5027], ["Sc", "1b", "1/3", "2/3", 0.8662], ["Al", "1c", "2/3", "1/3", 0.4368], ["Al", "1c", "2/3", "1/3", 0.9351], ["Al", "3d", 0.4965, 0.5035, 0.1788], ["Al", "3d", 0.8356, 0.1644, 0.6921]], "relaxed_in": "r²SCAN", "starting_structure": "a calculated one from the Alexandria database"}, "ground_state": {"method": "r²SCAN", "program": "dft", "energy_above_hull_meV_per_atom": 42, "magnetic_order": "none"}, "notes_on_the_results": {"notes": ["At Al1, a coarser mesh of k-points changes the gradient by 5%.", "At Al2, a coarser mesh of k-points changes the gradient by 9%.", "At Al4, a coarser mesh of k-points changes the gradient by 7%.", "By Löwdin's projections, Al1's p orbital along the axis of Vzz holds 0.63 electrons, and the two across it 0.83 each on average; Al2's p orbital along the axis of Vzz holds 0.66 electrons, and the two across it 0.84 each on average; Al3's p orbital along the axis of Vzz holds 0.85 electrons, and the two across it 0.75 each on average. These counts move charge from anions to cations, so they compare only between sites with like neighbours, and to about 0.03 electron. In our tests such counts followed large changes of a gradient, but not always those of about 10%.", "At Ca1, Ca2, Ca3 and Sc, a coarser mesh of k-points may change the gradient by up to a quarter, or by 0.04 × 10²¹ V/m² where it is small.", "Where the asymmetry is near 1, Vzz's sign and axis say little.", "The remaining notes are on the crystal's structure and ground state.", "Another structure of this formula, one from Alexandria in space group R3m, lies 15 meV per atom below the crystal."]}, "run_times": {"this_property": ["r²SCAN single point with electric field gradients (12 atoms, 972 k-points): 10 s on 16 vCPUs (AMD EPYC).", "r²SCAN single point with electric field gradients (12 atoms, 450 k-points): 26 s on 4 vCPUs (AMD EPYC).", "r²SCAN single point (12 atoms, 450 k-points): 27 s on 4 vCPUs (AMD EPYC).", "Together these used 6.2 vCPU-minutes."]}}